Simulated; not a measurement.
{"formula": "K3MnH5", "space_group": "I4/mcm", "property": "lattice thermal conductivity", "of": {"temperature_K": 300}, "method": {"name": "the phonons' Boltzmann equation with three-phonon, four-phonon and isotope scattering but none by spins, and wave-like tunnelling between branches, on forces from r²SCAN", "program": "The DFT code, phono3py 4.13 and FourPhonon 1.3, with our own scripts for the force constants", "known_error": "In our tests near 300 K, some in PBEsol, crystals that were too anharmonic for this method or had imaginary modes came out at 0.3 to 4 times the measured value."}, "notes": ["The crystal is taken as perfectly ordered, and any mixing of its elements on one kind of site, as in a solid solution, would usually lower the conductivity, and greatly if their masses differ widely.", "The forces are those of the antiferromagnetic state that was calculated, at 0 K. Heat that the spins carry is left out, and so is their scattering of phonons. That scattering would lower the lattice's part, above all where the spins are disordered. In our test at 300 K, MnF₂, MnO and MnTe, and NiO and Fe₂O₃ with a U, came out at 0.7 to 1.4 times their measured conductivities, but Cr₂O₃ at 3.4 times.", "An element's sites are numbered in the order in which the structure lists them.", "Wavevectors q are in the reciprocal axes of the conventional cell.", "The remaining notes are on the crystal's structure and ground state.", "r²SCAN can choose the wrong magnetic order, or give one to a crystal that really has none."], "caution": "Some of these results are doubtful; see the notes after them.", "structure": {"cell": {"a": 7.532, "c": 11.615}, "sites": [["K", "4a", 0, 0, 0.25], ["K", "8h", 0.182, 0.682, 0], ["Mn", "4b", 0, 0.5, 0.25], ["H", "4c", 0, 0, 0], ["H", "16l", 0.1297, 0.6297, 0.3434]], "relaxed_in": "r²SCAN", "starting_structure": "a calculated one from the Materials Project"}, "values": {"conductivity_W_per_m_K": null}, "ground_state": {"method": "r²SCAN", "program": "dft", "energy_above_hull_meV_per_atom": 0, "magnetic_order": "antiferromagnetic"}, "notes_on_the_results": {"notes": ["The conductivity isn't settled, since in displacements as large as thermal motion's at 300 K the cubic forces are 30.3% of the harmonic ones, and we trust force constants of the lattice at rest only up to 30%. The fitted force constants give no imaginary phonon.", "Its phonons' widths are on average 25.9% of their frequencies, counting none as over 100%, where we trust this perturbation theory only up to 8%. Without four-phonon scattering, whose calculated rates are unsure once they are so high, the mean width would be 9.3%. The solution itself came to 0.87 W/(m K), as a mean over directions. That and the figures below may be far off, and count as no values. In our tests, crystals that were too anharmonic mostly came out at 0.4 to 0.9 times their measured conductivities, but CuI at 4 times. The force constants were fitted to the forces in 66 randomly displaced supercells, with Born charges found by perturbation theory with PBEsol+U, on the crystal as relaxed in that, with a U of 3.9 eV on Mn.", "By direction, the solution came to 0.79 W/(m K) in the plane of a and b, and 1.01 along c.", "The heat capacity is 1.60 MJ/(m³ K). In displacements as large as classical thermal motion's, the cubic forces are 30% of the harmonic ones. The strongest bonds set that figure, which says little of a loosely held atom. Over all the modes, most of which carry little heat, the phonons' widths are on average 25.9% of their frequencies, and would be 9.3% without four-phonon scattering. Four-phonon collisions make 31% of the scattering of those that carry the heat.", "Half of the heat is carried by phonons below 43 cm⁻¹, and nine tenths below 116, in a spectrum that reaches 1456 and whose widest gap runs from 742 to 1385. Half is carried by free paths of over 6.3 nm, in modes that hold 0.85% of the heat capacity. Half is carried by phonons that are faster than 2.4 km/s, and half by those that live longer than 2.6 ps. These medians follow whichever modes still carry the heat, so more scattering can raise them.", "By frequency, in steps of 50 cm⁻¹ from zero, the shares of the heat are 62, 25, 6, 0, 1 and 1%, with 4% above 300. By branch, counted from the lowest at each wavevector, the first 6 carry 26, 22, 28, 1, 1 and 1%, and the other 48 together 20%.", "These are the 8 modes with the largest shares of the heat on this mesh of 490 wavevectors, each with its number of equivalent wavevectors, its frequency, speed and lifetime, and their joint share: branch 3 at q = (0, 0, 1/5), ×2, 25 cm⁻¹, 4.2 km/s, 17 ps, 5.7%; branch 3 at q = (1/7, 0, 1/5), ×8, 37 cm⁻¹, 4.2 km/s, 3.9 ps, 4.6%; branch 1 at q = (1/7, 0, 0), ×4, 15 cm⁻¹, 2.4 km/s, 14 ps, 3.6%; branch 3 at q = (1/7, 1/7, 1/5), ×8, 45 cm⁻¹, 4.0 km/s, 3.2 ps, 3.3%; branch 3 at q = (1/7, 0, 0), ×4, 25 cm⁻¹, 3.8 km/s, 5.2 ps, 3.2%; branch 2 at q = (1/7, 0, 1/5), ×8, 22 cm⁻¹, 2.6 km/s, 5.9 ps, 2.7%; branch 2 at q = (1/7, 0, 0), ×4, 18 cm⁻¹, 2.8 km/s, 8.1 ps, 2.6%; branch 3 at q = (1/7, 1/7, 0), ×4, 35 cm⁻¹, 3.8 km/s, 5.1 ps, 2.6%. The modes nearest Γ also stand for the longer waves that the mesh misses, so their shares, and those of the lowest frequencies, depend on the mesh. The four-phonon rates are sampled at random, so the lifetime and share of a mode that is scattered mostly that way can be far off.", "It would be 37% higher without four-phonon scattering, the same with one isotope of each element, and the same by relaxation times. Tunnelling between modes gives 46% of it, or 0.40 W/(m K), which is left out of the shares of the heat above. Our own correction for the longest sound waves, which phono3py's mesh samples poorly, gives 8% of the conductivity. In grains of 100 nm, whose walls scatter every phonon, it is 0.81 W/(m K), or 93% as much. That includes 0.40 W/(m K) of tunnelling, which was calculated again with the walls' scattering added to the modes' widths. Of the heat in those grains, tunnelling aside, half is carried below 46 cm⁻¹ and nine tenths below 124, and the lowest three branches carry 73%. With tunnelling, the conductivity within such a grain is 0.75 W/(m K) along a, 0.75 along b and 0.93 along c. Tunnelling isn't calculated again for the mean values without four-phonon scattering and with one isotope of each element, but is held at 0.40 W/(m K).", "By the fitted force constants, the lowest optical mode at Γ is 63 cm⁻¹, with 80% of its kinetic energy on K (41% on K2 and 39% on K1) and 18% on Mn; and the lowest mode of the waves that double the cell, at q = (1/2, 0, 1/2), is 54 cm⁻¹, with 71% of its kinetic energy on K (38% on K2 and 33% on K1) and 27% on Mn. A mode can be low because its atoms are heavy, so these shares needn't show which atom is held most loosely.", "At 300 K its phonons are strongly damped. Heat then also shifts their frequencies, which is left out, and can change the value by a third or more. The widths and the four-phonon share may be too high, and the conductivity too low, since the crystal has stiff bonds, with phonons up to 1456 cm⁻¹, and where such bonds swing, as in a molecular ion, this method can overstate four-phonon scattering. Hydrogen's zero-point motion is large, and its effect on the force constants is left out. In our test, r²SCAN gave LiH 1.5 times its measured conductivity, and NaH 3 times a pressed pellet's.", "A separate calculation of its harmonic spectrum, by frozen waves, found no imaginary mode at its own wavevectors.", "The remaining notes are on the crystal's structure and ground state.", "Without a U, the gap in r²SCAN of a compound with moments on an open d shell can be several times too narrow."]}, "run_times": {"this_property": ["Drawing of randomly displaced supercells: 2 s on 4 vCPUs (AMD EPYC).", "r²SCAN single point, 70 runs (spin-polarised): from 15 s (54 atoms, 9 k-points) to 57 s (90 atoms, 12 k-points) on 16 vCPUs (AMD EPYC), summing to 32 min.", "PBEsol+U single point, 2 runs (18 atoms, spin-polarised): 14 s (3×3×3 k-mesh) and 20 s (5×5×5 k-mesh) on 4 vCPUs (AMD EPYC).", "PBEsol+U relaxation (18 atoms, 3×3×3 k-mesh, spin-polarised, 6 steps): 18 s on 4 vCPUs (AMD EPYC).", "PBEsol+U single point with band energies (18 atoms, 5×5×5 k-mesh, bands at 42 k-points, spin-polarised): 15 s on 16 vCPUs (AMD EPYC).", "PBEsol+U single point with band energies (18 atoms, 5×5×5 k-mesh, bands at 11 k-points, spin-polarised): 21 s on 4 vCPUs (AMD EPYC).", "PBEsol+U DFPT permittivity and Born charges with their ground state (18 atoms, 3×3×3 k-mesh, further k-points of its own for the field's response, spin-polarised): 18 s on 16 vCPUs (AMD EPYC).", "phono3py and FourPhonon, phonon Boltzmann transport with three-phonon scattering and randomly sampled four-phonon processes, after a fit of force constants to given forces (18 atoms, 490 three-phonon q-points): 4.1 min on 16 vCPUs (Intel Xeon).", "Together these used 10 vCPU-hours."]}}